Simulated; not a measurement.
{"formula": "LaNi2Ge3", "space_group": "I4/mmm", "property": "plasma frequency and Fermi velocity", "method": {"name": "r²SCAN", "program": "The DFT code and BoltzTraP2 26.3.1", "known_error": "In our tests on 28 metals, its plasma frequencies missed the measured ones by 13% in the median and were mostly too high, most of all in the magnets Fe and FeSn, at 1.7 and 2.6 times the measured."}, "notes": ["BoltzTraP2 interpolated the bands from 641 irreducible k-points. The sums over the Fermi surface are at 300 K, without spin–orbit coupling. The plasma frequency is Drude's, unscreened. All electrons are taken to have one mean free path λ, which isn't calculated. Correlations that make electrons heavier are left out."], "structure": {"cell": {"a": 4.159, "c": 24.354}, "sites": [["La", "4e", 0, 0, 0.1526], ["Ni", "4d", 0, 0.5, 0.25], ["Ni", "4e", 0, 0, 0.4025], ["Ge", "4e", 0, 0, 0.3009], ["Ge", "8g", 0, 0.5, 0.0507]], "relaxed_in": "r²SCAN", "starting_structure": "a calculated one from the Alexandria database"}, "values": {"plasma_frequency_eV": 3.93, "rms_fermi_velocity_1e5_m_per_s": 4.51, "resistivity_times_mean_free_path_1e-16_ohm_m2": 14.9, "lowest_plasma_frequency_eV": 2.38, "highest_plasma_frequency_eV": 4.51, "resistivity_times_mean_free_path_along_best_axis_1e-16_ohm_m2": 11.4, "resistivity_times_mean_free_path_along_worst_axis_1e-16_ohm_m2": 39.1}, "ground_state": {"method": "r²SCAN", "program": "dft", "energy_above_hull_meV_per_atom": 62, "magnetic_order": "none"}, "notes_on_the_results": {"notes": ["The plasma frequency is 4.51 eV in the ab plane and 2.38 along c, with a root mean square of 3.93. On their own k-mesh, these sums have 0.51 states per eV and atom at the Fermi level.", "The resistivity times λ is 11.4 × 10⁻¹⁶ Ω m² in the ab plane and 39.1 along c, with a harmonic mean of 14.9."]}, "run_times": {"this_property": ["r²SCAN single point with band energies (12 atoms, 200 k-points, bands at 51 k-points): 24 s on 4 vCPUs (AMD EPYC).", "r²SCAN single point with band energies, 6 runs (12 atoms, 200 k-points): from 12 s (bands at 106 k-points) to 28 s (bands at 320 k-points) on 16 vCPUs, summing to 2.2 min.", "BoltzTraP2, band interpolation and Boltzmann transport, 4 runs (12 atoms, 7 bands): from 4 s (51 irreducible k-points) to 8 s (641 irreducible k-points) on 4 vCPUs (AMD EPYC), summing to 21 s.", "Together these used 38 vCPU-minutes."]}}